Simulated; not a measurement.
{"formula": "C", "space_group": "P6_3/mmc", "property": "relaxed structure and formation energy", "method": {"name": "r²SCAN+rVV10", "program": "dft", "known_error": "On layered crystals in our tests, it missed measured formation enthalpies by 0.08 eV per atom and volumes by 1.9% on average. Its competing phases and elements may have used one too. Put on one zero, their energies agreed within 0.13 meV per atom in nine of ten, but about one magnetic run in fifty ended in another state."}, "notes": ["The hull is built from a list of measured and predicted phases of these elements, in the same method. Most of those were relaxed by a learned potential and then loosely by DFT, which in a few left the potential's cell as it was.", "A label such as C1 counts that element's sites, in the structure's order.", "A crystal with this formula and space group has been made, but this one began from another, predicted structure, and needn't have the same arrangement of atoms."], "caution": "Some of these results are doubtful; see the notes after them.", "structure": {"cell": {"a": 2.455, "c": 20.453}, "sites": [["C", "2b", 0, 0, 0.25], ["C", "2c", "1/3", "2/3", 0.25], ["C", "4f", "1/3", "2/3", 0.0867], ["C", "4f", "1/3", "2/3", 0.5867]], "relaxed_in": "r²SCAN+rVV10", "before_relaxation": {"source": "a calculated one from the Alexandria database", "space_group": "P6_3/mmc", "cell": {"a": 2.468, "c": 25.41}, "sites": [["C", "2b", 0, 0, 0.25], ["C", "2c", "1/3", "2/3", 0.25], ["C", "4f", "1/3", "2/3", 0.0872], ["C", "4f", "1/3", "2/3", 0.5872]]}}, "values": {"formation_energy_eV_per_atom": 0.004, "energy_above_hull_meV_per_atom": 4, "cohesive_energy_eV_per_atom": 7.71, "band_gap_eV": 0.0, "states_at_fermi_level_per_eV_per_atom": 0.013, "unenhanced_sommerfeld_coefficient_mJ_per_K2_per_mol_of_atoms": 0.03, "density_g_per_cm3": 2.24, "volume_Å3_per_atom": 8.9, "magnetic_order": "none", "dimensions_of_bonding": 2, "is_polar": false, "nearest_neighbours_Å": {"C–C": 1.42}, "neighbours": {"C1": "3 C at 1.42 Å", "C2": "3 C at 1.42 Å", "C3": "3 C at 1.42 Å", "C4": "3 C at 1.42 Å"}}, "measured": ["Measured on C (graphite): Sommerfeld coefficient 0.0138 mJ/(K²·mol of atoms) (natural Madagascar graphite, fit below 1 K, low-temperature specific heat).", "Measured on C (graphite, P63/mmc): Sommerfeld coefficient 0.0138 mJ/(K²·mol of atoms).", "Measured on C (diamond): band gap 5.47 eV (near room temperature).", "Measured on C (diamond, Fd-3m): band gap 5.3 eV (0 K).", "Measured on C (phase not stated): band gap 5.2 eV.", "Measured on C (phase not stated): cohesive energy 716.67 kJ/mol (atomisation enthalpy from standard state).", "Measured on C (phase not stated): cohesive energy 7.39 eV per atom (heat of sublimation).", "Measured on C (fcc): density 3.515 g/cm³.", "Measured on C (phase not stated): density 3.5 g/cm³ (293 K, higher of two allotrope values).", "Measured on C (phase not stated): density 3.52 g/cm³ (single crystal, 298 K, listed as crystal).", "Measured on C (diamond, Fd-3m): formation enthalpy 1.9 kJ/mol.", "Measured on C (diamond, Fd-3m): formation enthalpy 0.01964 eV/atom (298 K, relative to graphite).", "Measured on C (Fd-3m): volume 5.67 Å³/atom (293 K, diffraction).", "Measured on C (Fd-3m): volume 5.67 Å³/atom (323 K, diffraction).", "Measured on C (Fd-3m): volume 5.67 Å³/atom (303 K, diffraction)."], "notes_on_the_results": {"notes": ["DFT reaches this structure both by itself and after a learned potential has taken the relaxation's first steps. No distortion of lower symmetry was looked for, except any that an order of spins or orbitals brings, so the crystal may be unstable against one.", "The states at the Fermi level are averaged over about 0.1 eV. The mesh of k-points doesn't resolve so few, so they and the Sommerfeld coefficient are only rough.", "The crystal's relaxation moved far from the starting structure.", "The strongest bonds, judged by their lengths, form layers, and the shortest contact between those is C–C at 3.34 Å.", "The formation energy is relative to graphite.", "Another structure of this formula, a measured one (COD 1200018) in space group R-3m, lies 4 meV per atom below the crystal, which counts as a tie, and its volume is about 2% smaller.", "No moments survive from a start with parallel spins.", "Any gap is under 0.05 eV, as the valence and conduction bands touch or nearly do.", "Its bands, in r²SCAN+rVV10, touch or overlap only slightly, and that functional can close a real gap."]}, "run_times": {"relaxation_and_ground_state": ["The learned potential PET-MAD, first guess at the structure, which DFT may not use (12 atoms): 10 s on 4 vCPUs (AMD EPYC).", "r²SCAN+rVV10 single point, 2 runs (12 atoms, 81 k-points, spin-polarised): 8 to 12 s each on 4 vCPUs (AMD EPYC).", "r²SCAN+rVV10 relaxation, 3 runs (12 atoms): from 7 s (450 k-points, 2 steps) to 11 s (450 k-points, 10 steps) on 16 vCPUs (AMD EPYC), summing to 27 s.", "r²SCAN+rVV10 relaxation, 2 runs (12 atoms): 11 s (81 k-points, 8 steps) and 12 s (242 k-points, 6 steps) on 4 vCPUs (AMD EPYC).", "r²SCAN+rVV10 single point with band energies, 2 runs (12 atoms, 338 k-points): 5 s (bands at 123 k-points) and 9 s (bands at 509 k-points) on 16 vCPUs (AMD EPYC).", "r²SCAN+rVV10 single point with band energies, 2 runs (12 atoms, 338 k-points): 9 s (bands at 16 k-points) and 10 s (bands at 42 k-points) on 4 vCPUs (AMD EPYC).", "Together these used 16 vCPU-minutes."]}}